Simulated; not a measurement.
{"formula": "Y2MnNiAl4", "space_group": "Amm2", "property": "relaxed structure and formation energy", "method": {"name": "r²SCAN", "program": "dft", "known_error": "On magnetic metals in our tests, it missed measured formation enthalpies by 0.08 eV per atom and volumes by 2% on average. Its competing phases and elements may have used any of our builds. Put on one zero, their energies agreed within 0.13 meV per atom in nine of ten, but about one magnetic run in fifty ended in another state."}, "notes": ["A learned potential took the relaxation's first steps, and DFT finished it. No distortion of lower symmetry was looked for, except any that an order of spins or orbitals brings, so the crystal may be unstable against one.", "The hull is built from a list of measured and predicted phases of these elements, in the same method. Most of those were relaxed by a learned potential and then loosely by DFT, which in a few left the potential's cell as it was.", "In our tests the cohesive energies of 22 transition metals missed by 0.4 eV per atom on average, and a compound carries its elements' errors in proportion.", "The states at the Fermi level are averaged over about 0.1 eV.", "A label such as Y1 counts that element's sites, in the structure's order.", "Our list of phases has no other structure of this formula, so none was compared.", "r²SCAN can give a metal moments that are too large, or that the real one lacks, and can choose the wrong order."], "caution": "Some of these results are doubtful; see the notes after them.", "structure": {"cell": {"a": 6.837, "b": 4.19, "c": 10.313}, "sites": [["Y", "2a", 0, 0, 0], ["Y", "2b", 0.5, 0, 0.1344], ["Mn", "2a", 0, 0, 0.2779], ["Ni", "2b", 0.5, 0, 0.8574], ["Al", "4c", 0.2042, 0, 0.7173], ["Al", "4c", 0.3121, 0, 0.4178]], "relaxed_in": "r²SCAN", "before_relaxation": {"source": "a calculated one from the Open Quantum Materials Database", "space_group": "Amm2", "cell": {"a": 6.963, "b": 4.102, "c": 10.232}, "sites": [["Y", "2a", 0, 0, 0], ["Y", "2b", 0.5, 0, 0.1286], ["Mn", "2a", 0, 0, 0.2767], ["Ni", "2b", 0.5, 0, 0.8502], ["Al", "4c", 0.2018, 0, 0.7169], ["Al", "4c", 0.3101, 0, 0.4118]]}}, "values": {"formation_energy_eV_per_atom": -0.502, "energy_above_hull_meV_per_atom": 69, "cohesive_energy_eV_per_atom": 4.31, "band_gap_eV": 0.0, "states_at_fermi_level_per_eV_per_atom": 0.34, "unenhanced_sommerfeld_coefficient_mJ_per_K2_per_mol_of_atoms": 0.81, "density_g_per_cm3": 4.49, "volume_Å3_per_atom": 18.46, "magnetic_order": "antiferromagnetic", "kind_of_order_is_decided_in_this_method": true, "net_moment_μB_per_formula_unit": 0.0, "dimensions_of_bonding": 3, "is_polar": true, "nearest_neighbours_Å": {"Ni–Al": 2.49, "Mn–Al": 2.58, "Y–Ni": 2.86, "Y–Mn": 2.87}, "neighbours": {"Y1": "3 Mn (1 at 2.87 and 2 at 3.10 Å), 10 Al (4 at 3.11, 2 at 3.23 and 4 at 3.37 Å) and 2 Y at 3.69 Å", "Y2": "3 Ni (1 at 2.86 and 2 at 3.11 Å), 10 Al (4 at 3.03, 2 at 3.19 and 4 at 3.32 Å) and 2 Y at 3.69 Å", "Mn": "6 Al (2 at 2.58 and 4 at 2.59 Å) and 3 Y (1 at 2.87 and 2 at 3.10 Å)", "Ni": "6 Al (2 at 2.49 and 4 at 2.54 Å) and 3 Y (1 at 2.86 and 2 at 3.11 Å)", "Al1": "1 Ni at 2.49 Å, 2 Mn at 2.59 Å, 4 Al (1 at 2.79, 2 at 3.03 and 1 at 3.18 Å) and 5 Y (2 at 3.03, 1 at 3.23 and 2 at 3.37 Å)", "Al2": "2 Ni at 2.54 Å, 4 Al (1 at 2.57, 2 at 3.03 and 1 at 3.18 Å), 1 Mn at 2.58 Å and 5 Y (2 at 3.11, 1 at 3.19 and 2 at 3.32 Å)"}, "lowest_mixture_of_other_formulas": [{"formula": "YNiAl2", "space_group": "Cmcm", "share_of_atoms": 0.5, "formation_energy_eV_per_atom": -0.681, "structure_is_from": "the Materials Project"}, {"formula": "Y2MnAl3", "space_group": "R-3m", "share_of_atoms": 0.375, "formation_energy_eV_per_atom": -0.507, "structure_is_from": "Alexandria"}, {"formula": "MnAl", "space_group": "P4/mmm", "share_of_atoms": 0.125, "formation_energy_eV_per_atom": -0.324, "structure_is_from": "the Materials Project"}], "energy_above_that_mixture_meV_per_atom": 69}, "notes_on_the_results": {"notes": ["The formation energy is relative to hcp Y (ferromagnetic in r²SCAN, unlike the real metal; the moments lower that metal by about 40 meV per Y atom), antiferromagnetic δ-Mn (lower in r²SCAN than its usual form), ferromagnetic fcc Ni and fcc Al.", "Against the structure on which the magnetic orders were first compared, the lowest one's relaxation strains the crystal by up to 1.3% and shifts atoms by up to 0.05 Å."]}, "run_times": {"relaxation_and_ground_state": ["The learned potential PET-OMat, first guess at the structure, which DFT may not use (8 atoms): 10 s on 4 vCPUs (AMD EPYC).", "r²SCAN single point, 4 runs (8 atoms, spin-polarised): from 11 s (72 k-points) to 18 s (384 k-points, light settings) on 4 vCPUs (AMD EPYC), summing to 62 s.", "r²SCAN single point, 8 runs (spin-polarised): from 8 s (16 atoms, 160 k-points, light settings) to 33 s (16 atoms, 288 k-points) on 16 vCPUs, summing to 2.5 min.", "r²SCAN relaxation, 2 runs (spin-polarised, 6 steps): 18 s (8 atoms, 300 k-points) and 40 s (16 atoms, 180 k-points) on 16 vCPUs (AMD EPYC).", "r²SCAN single point with band energies (16 atoms, 288 k-points, bands at 147 k-points, spin-polarised): 45 s on 16 vCPUs (AMD EPYC).", "Together these used 72 vCPU-minutes."]}}